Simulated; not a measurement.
{"formula": "InO2H", "space_group": "Pnnm", "property": "elastic stiffness", "method": {"name": "r²SCAN, from the stresses under strains of about 1% with the atoms relaxed, at 0 K", "program": "dft", "known_error": "In our tests of r²SCAN on semiconductors and insulators without moments, the bulk modulus was typically 6% from the measured one (167 crystals), and the shear modulus 4%, mostly too high (57)."}, "notes": ["The constants are the independent ones, in Voigt's notation, with x along a and y in the plane of a and b.", "The first three moduli are a polycrystal's, as Hill's means of Reuss's and Voigt's bounds, and they give the sound speeds and the Debye temperature. The hydrostatic bulk modulus is a single crystal's, in the limit of zero pressure. The minimum conductivity is Cahill's estimate of what vibrations alone would carry in the same solid fully disordered, at high temperature, and isn't the crystal's.", "An elastically stable crystal can still have unstable vibrations.", "The remaining notes are on the crystal's structure and ground state.", "A measured crystal that otherwise matches it is reported with a distortion to a lower symmetry, which the calculated one lacks.", "A real form can lie above another if it is made at high pressure or temperature. DFT can also misrank two forms, as r²SCAN puts rutile above anatase, and hcp Co above bcc.", "The gap in r²SCAN is typically 20 to 30% too narrow, by our tests."], "values": {"bulk_modulus_GPa": 176, "shear_modulus_GPa": 74.8, "young_modulus_GPa": 196, "poisson_ratio": 0.31, "elastically_stable": true, "elastic_constants_GPa": {"C11": 274, "C12": 140, "C13": 122, "C22": 276, "C23": 113, "C33": 284, "C44": 57.8, "C55": 64.1, "C66": 109}, "density_g_per_cm3": 6.27, "hydrostatic_bulk_modulus_GPa": 176, "bulk_modulus_bounds_GPa": [176, 176], "shear_modulus_bounds_GPa": [72.8, 76.7], "universal_anisotropy_index": 0.27, "bulk_over_shear_modulus": 2.35, "young_moduli_along_x_y_z_GPa": [185, 193, 217], "linear_compressibilities_along_x_y_z_per_TPa": [1.79, 1.9, 2.0], "longitudinal_sound_speed_km_per_s": 6.63, "transverse_sound_speed_km_per_s": 3.45, "mean_sound_speed_km_per_s": 3.86, "debye_temperature_K": 538, "minimum_lattice_thermal_conductivity_W_per_m_K": 1.6}, "measured": ["Measured on InOOH (Pmn21): density 6.25 g/cm³ (X-ray density)."], "structure": {"cell": {"a": 4.519, "b": 5.272, "c": 3.286}, "sites": [["In", "2a", 0, 0, 0], ["O", "4g", 0.2203, 0.3692, 0], ["H", "2c", 0, 0.5, 0]], "relaxed_in": "r²SCAN", "starting_structure": "a calculated one from the Materials Project"}, "ground_state": {"method": "r²SCAN", "program": "dft", "energy_above_hull_meV_per_atom": 17, "magnetic_order": "none"}, "notes_on_the_results": {"notes": ["The remaining notes are on the crystal's structure and ground state.", "The crystal lies 17 meV per atom above another structure of this formula, a measured one (COD 1527723) in space group Pmn2_1."]}, "run_times": {"this_property": ["r²SCAN relaxation in a fixed cell for the elastic constants, 6 runs (8 atoms, 240 k-points): from 4 s (3 steps) to 7 s (4 steps) on 16 vCPUs (AMD EPYC), summing to 37 s."]}}